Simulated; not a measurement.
{"formula": "C28H28O2P2", "space_group": "P-1", "property": "electric field gradients and quadrupole couplings", "method": {"name": "r²SCAN+rVV10", "program": "dft", "known_error": "In our tests on 74 crystals, 83 quadrupole couplings of various elements lay typically 10% from the measured ones, and within 25% four times in five, though small ones can be far off."}, "notes": ["The gradients are for atoms at rest. Vzz is the tensor's principal value of largest size. A coupling is the size of eQVzz/h, for the isotope's tabulated quadrupole moment Q (Stone, IAEA, INDC(NDS)-0833, 2021). A site's number counts its element's sites in the structure's order.", "Our tests had no ²H. Where water or a CH₃, NH₃ or NH₄ group turns, a measured coupling is an average, and can be far smaller.", "The remaining notes are on the crystal's structure and ground state.", "In a crystal of molecules, the gap in r²SCAN+rVV10 was typically 35 to 45% narrower than by G₀W₀ in our tests."], "caution": "Some of these results are doubtful; see the notes after them.", "values": {"sites": {"C1": {"Vzz_1e21_V_per_m2": 3.31, "asymmetry": 0.09}, "C2": {"Vzz_1e21_V_per_m2": 0.86, "asymmetry": 0.85}, "C3": {"Vzz_1e21_V_per_m2": 2.97, "asymmetry": 0.15}, "C4": {"Vzz_1e21_V_per_m2": 3.09, "asymmetry": 0.07}, "C5": {"Vzz_1e21_V_per_m2": -0.55, "asymmetry": 0.67}, "C6": {"Vzz_1e21_V_per_m2": 2.47, "asymmetry": 0.3}, "C7": {"Vzz_1e21_V_per_m2": 2.45, "asymmetry": 0.26}, "C8": {"Vzz_1e21_V_per_m2": 3.0, "asymmetry": 0.11}, "C9": {"Vzz_1e21_V_per_m2": 3.32, "asymmetry": 0.07}, "C10": {"Vzz_1e21_V_per_m2": 3.22, "asymmetry": 0.1}, "C11": {"Vzz_1e21_V_per_m2": 3.18, "asymmetry": 0.08}, "C12": {"Vzz_1e21_V_per_m2": 3.27, "asymmetry": 0.07}, "C13": {"Vzz_1e21_V_per_m2": 3.14, "asymmetry": 0.07}, "C14": {"Vzz_1e21_V_per_m2": 3.05, "asymmetry": 0.08}, "H1": {"Vzz_1e21_V_per_m2": 2.71, "asymmetry": 0.03, "isotope": "2H", "quadrupole_coupling_size_MHz": 0.188, "highest_NQR_line_MHz": 0.142}, "H2": {"Vzz_1e21_V_per_m2": 2.72, "asymmetry": 0.03, "isotope": "2H", "quadrupole_coupling_size_MHz": 0.188, "highest_NQR_line_MHz": 0.142}, "H3": {"Vzz_1e21_V_per_m2": 2.87, "asymmetry": 0.06, "isotope": "2H", "quadrupole_coupling_size_MHz": 0.198, "highest_NQR_line_MHz": 0.152}, "H4": {"Vzz_1e21_V_per_m2": 2.83, "asymmetry": 0.06, "isotope": "2H", "quadrupole_coupling_size_MHz": 0.196, "highest_NQR_line_MHz": 0.15}, "H5": {"Vzz_1e21_V_per_m2": 2.83, "asymmetry": 0.06, "isotope": "2H", "quadrupole_coupling_size_MHz": 0.196, "highest_NQR_line_MHz": 0.149}, "H6": {"Vzz_1e21_V_per_m2": 2.89, "asymmetry": 0.04, "isotope": "2H", "quadrupole_coupling_size_MHz": 0.2, "highest_NQR_line_MHz": 0.152}, "H7": {"Vzz_1e21_V_per_m2": 2.71, "asymmetry": 0.02, "isotope": "2H", "quadrupole_coupling_size_MHz": 0.187, "highest_NQR_line_MHz": 0.141}, "H8": {"Vzz_1e21_V_per_m2": 2.53, "asymmetry": 0.03, "isotope": "2H", "quadrupole_coupling_size_MHz": 0.175, "highest_NQR_line_MHz": 0.132}, "H9": {"Vzz_1e21_V_per_m2": 2.88, "asymmetry": 0.05, "isotope": "2H", "quadrupole_coupling_size_MHz": 0.199, "highest_NQR_line_MHz": 0.152}, "H10": {"Vzz_1e21_V_per_m2": 2.85, "asymmetry": 0.06, "isotope": "2H", "quadrupole_coupling_size_MHz": 0.197, "highest_NQR_line_MHz": 0.15}, "H11": {"Vzz_1e21_V_per_m2": 2.9, "asymmetry": 0.06, "isotope": "2H", "quadrupole_coupling_size_MHz": 0.201, "highest_NQR_line_MHz": 0.154}, "H12": {"Vzz_1e21_V_per_m2": 2.81, "asymmetry": 0.08, "isotope": "2H", "quadrupole_coupling_size_MHz": 0.194, "highest_NQR_line_MHz": 0.149}, "H13": {"Vzz_1e21_V_per_m2": 2.82, "asymmetry": 0.04, "isotope": "2H", "quadrupole_coupling_size_MHz": 0.195, "highest_NQR_line_MHz": 0.148}, "H14": {"Vzz_1e21_V_per_m2": 2.74, "asymmetry": 0.08, "isotope": "2H", "quadrupole_coupling_size_MHz": 0.189, "highest_NQR_line_MHz": 0.146}, "P": {"Vzz_1e21_V_per_m2": -1.74, "asymmetry": 0.44}, "O": {"Vzz_1e21_V_per_m2": 8.39, "asymmetry": 0.09, "Vzz_axis": "towards a neighbouring P", "isotope": "17O", "quadrupole_coupling_size_MHz": 5.19, "highest_NQR_line_MHz": 1.56}}}, "structure": {"cell": {"a": 5.741, "b": 8.686, "c": 12.201, "alpha": 100.1, "beta": 103.27, "gamma": 104.79}, "sites": [["C", "2i", 0.0263, 0.2645, 0.1308], ["C", "2i", 0.0461, 0.4478, 0.4581], ["C", "2i", 0.0646, 0.6968, 0.9732], ["C", "2i", 0.079, 0.1854, 0.7473], ["C", "2i", 0.0925, 0.7352, 0.5659], ["C", "2i", 0.1382, 0.8049, 0.8104], ["C", "2i", 0.166, 0.0664, 0.6912], ["C", "2i", 0.1916, 0.3511, 0.7575], ["C", "2i", 0.3221, 0.7296, 0.02], ["C", "2i", 0.3681, 0.1153, 0.6461], ["C", "2i", 0.3967, 0.8361, 0.8568], ["C", "2i", 0.3885, 0.3989, 0.7095], ["C", "2i", 0.4768, 0.2812, 0.6544], ["C", "2i", 0.4871, 0.7996, 0.9618], ["H", "2i", 0.0187, 0.4857, 0.3763], ["H", "2i", 0.0492, 0.7798, 0.4873], ["H", "2i", 0.0659, 0.3589, 0.9827], ["H", "2i", 0.0799, 0.8531, 0.2189], ["H", "2i", 0.1241, 0.4433, 0.8011], ["H", "2i", 0.2257, 0.2872, 0.1675], ["H", "2i", 0.2486, 0.4705, 0.493], ["H", "2i", 0.2968, 0.7587, 0.5953], ["H", "2i", 0.3121, 0.1711, -0.0001], ["H", "2i", 0.395, 0.7018, 0.1019], ["H", "2i", 0.372, 0.6823, 0.3839], ["H", "2i", 0.441, 0.0251, 0.6041], ["H", "2i", 0.4698, 0.5275, 0.7128], ["H", "2i", 0.5269, 0.8894, 0.8115], ["P", "2i", -0.0018, 0.1468, 0.3236], ["O", "2i", 0.2753, 0.1789, 0.3444]], "relaxed_in": "r²SCAN+rVV10", "starting_structure": "a measured one from the Crystallography Open Database"}, "ground_state": {"method": "r²SCAN+rVV10", "program": "dft", "energy_above_hull_meV_per_atom": 129, "magnetic_order": "none"}, "notes_on_the_results": {"notes": ["By Löwdin's projections, O's p orbital along the axis of Vzz holds 1.55 electrons, and the two across it 1.77 each on average. These counts move charge from anions to cations, so they compare only between sites with like neighbours, and to about 0.03 electron. In our tests such counts followed large changes of a gradient, but not always those of about 10%.", "Where the asymmetry is near 1, Vzz's sign and axis say little.", "The remaining notes are on the crystal's structure and ground state.", "Its volume ends 6% smaller than in the measured structure from which it began. The calculation leaves out thermal and zero-point expansion."]}, "run_times": {"this_property": ["r²SCAN+rVV10 single point with electric field gradients (60 atoms, 80 k-points): 24 s on 16 vCPUs (AMD EPYC).", "r²SCAN+rVV10 single point (60 atoms, 80 k-points): 35 s on 16 vCPUs (AMD EPYC).", "Together these used 16 vCPU-minutes."]}}